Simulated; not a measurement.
{"title": "Hydrogen abstraction by a radical, on AlN(10-10), with one NH₂ on each top Al and one H on each top N: first AlMe₂(OiPr) monomer binds at N–H and loses Me as CH₄; and in this step the radical H takes a hydrogen from the grafted group's Me", "sort": "hydrogen abstraction by a radical", "process": "Steps of this sort occur in a plasma's half-cycle of atomic layer deposition. These molecules and this surface are one of many combinations that were calculated for comparison, and need not be a working process.", "equation": "N–AlMe(OiPr)* + H → N–Al(OiPr)(CH₂)* + H₂", "notation": "A star marks what is bound to the surface. The atoms before a grafted atom count the surface's hydrogens that its ligands have taken, and it may be bonded to more. Me is methyl and OiPr is isopropoxo.", "surface": "AlN(10-10), with one NH₂ on each top Al and one H on each top N, carrying the product of N–H* + AlMe₂(OiPr) → N–AlMe(OiPr)* + CH₄. Its Al atom is bonded to one N and one NH₂ of the face's own", "molecules": ["AlMe₂(OiPr), isopropoxodimethylaluminium (DMAI)", "H, hydrogen atom"], "series": [{"series": "on several surfaces: first AlMe₂(OiPr) monomer binds at X–H and loses Me as CH₄; and in this step the radical H takes a hydrogen from the grafted group's Me", "what_changes": "the surface", "here": "AlN(10-10), with one NH₂ on each top Al and one H on each top N"}, {"series": "on AlN(10-10), with one NH₂ on each top Al and one H on each top N: first a precursor of Al binds at N–H and loses Me as CH₄; and in this step the radical H takes a hydrogen from the grafted group's Me", "what_changes": "the rest of the precursor", "here": "AlMe₂(OiPr) monomer"}, {"series": "on AlN(10-10), with one NH₂ on each top Al and one H on each top N: first AlMe₂(OiPr) monomer binds at N–H and loses Me as CH₄; and in this step the radical H takes a hydrogen from the grafted group's L", "what_changes": "which ligand L reacts", "here": "Me"}, {"series": "on AlN(10-10), with one NH₂ on each top Al and one H on each top N: first AlMe₂(OiPr) monomer binds at N–H and loses Me as CH₄; and in this step the radical R takes a hydrogen from the grafted group's Me", "what_changes": "the radical R", "here": "H"}], "method": {"slab": "The slab was cut from the bulk crystal, with 4 bilayers and the same ending on its back. That and the lowest 2 bilayers are held. The best arrangements from annealing with the learned potential PET-MAD-S were at most 0.01 eV lower in DFT. The cell has r²SCAN+rVV10's own lattice constants. For this record DFT relaxed all but the 72 held atoms of the slab's 159 (Al₄₉C₄H₄₅N₆₀O), in a periodic cell of 10.56 by 9.95 Å at 118° (0.93 nm²) that is 30 Å high.", "dft": "Plane-wave PAW DFT in our DFT code, with a cutoff of 540 eV (around which the plane waves fade out), the Γ point alone, Gaussian smearing of 0.01 eV and a dipole correction. Each gas is one molecule in a box, at the same cutoff. Structures were converged on r²SCAN+rVV10's own forces, to 0.03 eV/Å unless a doubt says otherwise, by our optimiser, in which a learned potential only chooses the next point. Each energy is then a single point with a search for lower electronic states, magnetic ones included. The values in HSE06-D3(BJ), rev-vdW-DF2, RPBE and ωB97M-V are such single points on r²SCAN+rVV10's structures, and not those methods' own minima or saddles. RPBE has no dispersion term, so can put a state that dispersion binds, as it does a large adsorbed molecule, far too high.", "search": "The radical was set down by rule at the 2 most open sites, and the path was sought in DFT from there, with no wider search. Each saddle has a negative curvature in DFT, and was followed down on both sides. Another path, or another reaction altogether, may exist.", "zero_point_terms": "They are harmonic, from the vibrations of 6 atoms at and around the reacting bonds, with all the others held. Each is for r²SCAN+rVV10's own states, and needn't suit a method whose value is between others.", "warnings": "The optimiser's points go through the program's interface for dynamics, which can warn of a trajectory's energy whenever the search jumps to an unrelated structure. A real change of electronic state at a given structure shows against its single point, and is then listed as a doubt."}, "known_errors": ["This sort of step hasn't been checked against measurements. Where 17 of our saddles' energies from the gas were set against experiments, mostly for small molecules on silicon and metals, r²SCAN+rVV10 was off by 0.38 eV on average (70% of their mean size), and too low in 16. On the same structures the error was 0.30 eV (55%) in rev-vdW-DF2, 0.28 eV (51%) in RPBE.", "On our structures, mostly of non-metals, VASP's single points repeated 133 of r²SCAN+rVV10's barriers to 0.008 eV on average (1% of their mean size), and 159 reaction energies to 0.012 eV (1%). A finer k-mesh moved such values by under 0.01 eV on average (under 1%), and by 0.17 eV at most.", "Energies are electronic ones, extrapolated to no smearing, with no zero-point, thermal or entropy terms and no spin–orbit coupling. They hold for this slab and coverage, and the slab's size wasn't varied for this case."], "reacting_bonds": {"site_and_mechanism": "from a CH₃ bonded to one Al", "bonds_to_form": ["H160–H148"], "bonds_to_break": ["C145–H148"]}, "outcome": "One saddle was found on the path.", "values": [{"quantity": "barrier", "definition": "The energy of the saddle less that of the adsorbed complex. The path itself starts 0.22 eV above the latter, and no barrier between those two was calculated.", "eV": {"r²SCAN+rVV10": 0.32, "HSE06-D3(BJ)": 0.35, "rev-vdW-DF2": 0.32, "RPBE": 0.23, "ωB97M-V": 0.38}, "agreement": "The slab's 4 methods with dispersion span 0.06 eV, or 19% of r²SCAN+rVV10's value.", "zero_point_term_to_add_eV": {"r²SCAN+rVV10": -0.14}}, {"quantity": "saddle's energy from the gas", "definition": "The energy of the saddle less that of the reactants apart. It's negative where the saddle lies below the gas's level.", "eV": {"r²SCAN+rVV10": 0.04, "HSE06-D3(BJ)": 0.2, "rev-vdW-DF2": -0.02, "RPBE": 0.2, "ωB97M-V": 0.34}, "agreement": "The slab's 4 methods with dispersion lie on both sides of zero, and span 0.36 eV. RPBE, without dispersion, has the same sign as r²SCAN+rVV10.", "zero_point_term_to_add_eV": {"r²SCAN+rVV10": -0.05}}, {"quantity": "reverse barrier", "definition": "The energy of the saddle less that of the path's end.", "eV": {"r²SCAN+rVV10": 0.4, "HSE06-D3(BJ)": 0.4, "rev-vdW-DF2": 0.37, "RPBE": 0.49, "ωB97M-V": 0.55}, "agreement": "The slab's 4 methods with dispersion span 0.18 eV, or 45% of r²SCAN+rVV10's value.", "zero_point_term_to_add_eV": {"r²SCAN+rVV10": -0.02}}, {"quantity": "adsorption energy", "definition": "The energy of the adsorbed complex less that of the reactants apart. It's negative where the gas binds, before it reacts. Only places near the reacting sites were searched.", "eV": {"r²SCAN+rVV10": -0.29, "HSE06-D3(BJ)": -0.15, "rev-vdW-DF2": -0.34, "RPBE": -0.03, "ωB97M-V": -0.04}, "agreement": "The slab's 4 methods with dispersion agree on the sign, and span 0.30 eV, or 103% of r²SCAN+rVV10's value.", "zero_point_term_to_add_eV": {"r²SCAN+rVV10": 0.09}}, {"quantity": "reaction energy", "definition": "The energy of the products apart less that of the reactants apart. It's negative where the step releases energy. The surface after was relaxed from this path's end, and may not be in its lowest form.", "eV": {"r²SCAN+rVV10": -0.32, "HSE06-D3(BJ)": -0.14, "rev-vdW-DF2": -0.34, "RPBE": -0.31, "ωB97M-V": -0.15}, "agreement": "The slab's 4 methods with dispersion agree on the sign, and span 0.20 eV, or 62% of r²SCAN+rVV10's value. RPBE, without dispersion, has the same sign as r²SCAN+rVV10.", "zero_point_term_to_add_eV": {"r²SCAN+rVV10": -0.08}}, {"quantity": "reaction energy before anything leaves", "definition": "The energy of the path's end less that of the reactants apart.", "eV": {"r²SCAN+rVV10": -0.37, "HSE06-D3(BJ)": -0.2, "rev-vdW-DF2": -0.39, "RPBE": -0.29, "ωB97M-V": -0.22}, "agreement": "The slab's 4 methods with dispersion agree on the sign, and span 0.19 eV, or 51% of r²SCAN+rVV10's value. RPBE, without dispersion, has the same sign as r²SCAN+rVV10.", "zero_point_term_to_add_eV": {"r²SCAN+rVV10": -0.03}}, {"quantity": "desorption energy of what leaves", "definition": "The energy of the products apart less that of the path's end. It includes the surface's relaxation afterwards, and no barrier to it was searched for.", "eV": {"r²SCAN+rVV10": 0.05, "HSE06-D3(BJ)": 0.07, "rev-vdW-DF2": 0.05, "RPBE": -0.02, "ωB97M-V": 0.06}, "agreement": "The slab's 4 methods with dispersion agree on the sign, and span 0.02 eV.", "zero_point_term_to_add_eV": {"r²SCAN+rVV10": -0.05}}], "rate_constants": {"about": "log₁₀ of rates in s⁻¹ over one saddle at one site, by harmonic transition-state theory. Each takes its method's energies, and r²SCAN+rVV10's quantum vibrations of the atoms that the zero-point terms cover, with those under 50 cm⁻¹ raised to that. The spread is that of the methods with dispersion. It isn't the whole error, since tunnelling, other paths, anharmonic motion and the other atoms' entropy are left out. None is given where a barrier is too low for the theory, or from a molecule that the method binds by under 3kT. They haven't been checked against measurements, and aren't rates of growth or etching.", "tables": [{"of": "From the gas over the saddle. It's for a free site and an ideal gas at 1 Torr, and holds while adsorbed molecules mostly desorb again. None is given where they would mostly fill the site.", "rates": [{"celsius": 100, "log10_per_second": {"r²SCAN+rVV10": 5.5, "HSE06-D3(BJ)": 3.3, "rev-vdW-DF2": null, "RPBE": 3.4, "ωB97M-V": 1.5}}, {"celsius": 200, "log10_per_second": {"r²SCAN+rVV10": 5.4, "HSE06-D3(BJ)": 3.7, "rev-vdW-DF2": null, "RPBE": 3.7, "ωB97M-V": 2.2}}, {"celsius": 300, "log10_per_second": {"r²SCAN+rVV10": 5.4, "HSE06-D3(BJ)": 3.9, "rev-vdW-DF2": null, "RPBE": 4.0, "ωB97M-V": 2.7}}, {"celsius": 400, "log10_per_second": {"r²SCAN+rVV10": 5.4, "HSE06-D3(BJ)": 4.1, "rev-vdW-DF2": null, "RPBE": 4.2, "ωB97M-V": 3.1}}]}, {"of": "From the adsorbed complex over the saddle. The molecule can desorb instead, so this doesn't rank gases by how readily they react.", "rates": [{"celsius": 100, "log10_per_second": {"r²SCAN+rVV10": 10.5, "HSE06-D3(BJ)": null, "rev-vdW-DF2": 10.5, "RPBE": null, "ωB97M-V": null}}, {"celsius": 200, "log10_per_second": {"r²SCAN+rVV10": 11.0, "HSE06-D3(BJ)": null, "rev-vdW-DF2": 11.1, "RPBE": null, "ωB97M-V": null}}, {"celsius": 300, "log10_per_second": {"r²SCAN+rVV10": 11.4, "HSE06-D3(BJ)": null, "rev-vdW-DF2": 11.5, "RPBE": null, "ωB97M-V": null}}, {"celsius": 400, "log10_per_second": {"r²SCAN+rVV10": 11.7, "HSE06-D3(BJ)": null, "rev-vdW-DF2": 11.8, "RPBE": null, "ωB97M-V": null}}]}]}, "notes": ["A separate search over sites and conformers found no product of this equation alone that lies more than 0.05 eV below this path's."], "states": {"about": "All of these are r²SCAN+rVV10's, unless a key names another method. An atom's number is its place in the cell, and a bonded neighbour is any atom within about 1.3 times the sum of the covalent radii, which at a saddle can be a mere contact. Energies count from the surface before the step, with any arriving gas far away. An imaginary wavenumber is from DFT's curvature along a direction that the optimiser's model gave, so its size is a lower limit. Stiff vibrations are the harmonic ones above 1300 cm⁻¹, of the atoms around the reacting bonds alone. Atoms' moments are Hirshfeld's. A slab's gap and edges are those of the whole thin slab at its k-points, surface states and underside included, so they aren't the material's own. Where a molecule has no bound empty level, its LUMO is a state of its box. The dipole is the whole cell's, and is positive where its positive end is on top.", "in_order": [{"state": "the surface before the step", "is": "a minimum", "lengths_Å": {"C145–H148": 1.1}, "stiff_vibrations_per_cm": [1462, 1474, 2995, 3042, 3067], "bonded_neighbours_Å": {"C145": "H146 1.09, H147 1.10, H148 1.10, Al144 1.99", "H148": "C145 1.10"}, "bader_charges_e": {"C145": -0.71, "H148": -0.03}, "gap_eV": {"r²SCAN+rVV10": 4.18, "HSE06-D3(BJ)": 4.95}, "band_edges_from_the_vacuum_eV": {"r²SCAN+rVV10": {"highest_filled": -5.23, "lowest_empty": -1.05}, "HSE06-D3(BJ)": {"highest_filled": -5.88, "lowest_empty": -0.93}}, "dipole_e_Å": 0.02}, {"state": "the arriving gas", "is": "an atom of H", "bonded_neighbours_Å": {"H160": "none"}, "bader_charges_e": {"H160": 0.0}, "moments_muB": {"molecule": 1.0, "H160": 1.0}}, {"state": "the adsorbed complex", "is": "a minimum off the path, the lowest that was found with the gas whole, which may lie at another site", "energy_eV": -0.29, "lengths_Å": {"H160–N97": 1.82, "H160–H116": 1.73}, "stiff_vibrations_per_cm": [1462, 1481, 3004, 3056, 3069], "bonded_neighbours_Å": {"N97": "H98 1.01, H99 1.02, Al85 1.85", "H116": "N92 1.03", "H160": "none"}, "bader_charges_e": {"N97": -1.45, "H116": 0.4, "H160": -0.15}, "moments_muB": {"cell": 1.0, "H160": 0.52, "N97": 0.23}, "gap_eV": {"r²SCAN+rVV10": 2.39, "HSE06-D3(BJ)": 3.05}, "dipole_e_Å": -0.11}, {"state": "the path's start", "is": "a minimum", "energy_eV": -0.07, "lengths_Å": {"H160–H148": 1.83, "C145–H148": 1.11}}, {"state": "the saddle", "is": "a saddle", "energy_eV": 0.04, "lengths_Å": {"H160–H148": 0.95, "C145–H148": 1.33}, "angles_deg": {"C145–H148–H160": 170}, "imaginary_wavenumber_per_cm": 1037, "stiff_vibrations_per_cm": [1386, 1528, 3026, 3094], "bonded_neighbours_Å": {"C145": "H146 1.09, H147 1.10, H148 1.33, Al144 1.98", "H148": "H160 0.95, C145 1.33", "H160": "H148 0.95"}, "bader_charges_e": {"C145": -0.79, "H148": 0.08, "H160": -0.1}, "moments_muB": {"cell": 1.0, "H160": 0.39, "C145": 0.38}, "gap_eV": {"r²SCAN+rVV10": 2.35, "HSE06-D3(BJ)": 3.08}, "dipole_e_Å": -0.07}, {"state": "the path's end", "is": "a minimum", "energy_eV": -0.37, "lengths_Å": {"H160–H148": 0.74, "C145–H148": 2.92}, "stiff_vibrations_per_cm": [1392, 3045, 3120, 4384], "bonded_neighbours_Å": {"C145": "H146 1.09, H147 1.09, Al144 1.96", "H148": "H160 0.74", "H160": "H148 0.74"}, "bader_charges_e": {"C145": -0.8, "H148": 0.0, "H160": -0.01}, "moments_muB": {"cell": 1.0, "C145": 0.7}, "gap_eV": {"r²SCAN+rVV10": 2.67, "HSE06-D3(BJ)": 3.58}, "dipole_e_Å": 0.04}, {"state": "the surface after the step", "is": "a minimum", "stiff_vibrations_per_cm": [1393, 3049, 3123], "bonded_neighbours_Å": {"C145": "H146 1.09, H147 1.09, Al144 1.96"}, "bader_charges_e": {"C145": -0.81}, "moments_muB": {"cell": 1.0, "C145": 0.7}, "gap_eV": {"r²SCAN+rVV10": 2.72, "HSE06-D3(BJ)": 3.61}, "band_edges_from_the_vacuum_eV": {"r²SCAN+rVV10": {"highest_filled": -5.21, "lowest_empty": -2.49}, "HSE06-D3(BJ)": {"highest_filled": -5.79, "lowest_empty": -2.19}}, "dipole_e_Å": 0.03}, {"state": "the leaving gas", "is": "a molecule of H₂", "lengths_Å": {"H160–H148": 0.74}, "stiff_vibrations_per_cm": [4427], "bonded_neighbours_Å": {"H148": "H160 0.74", "H160": "H148 0.74"}, "bader_charges_e": {"H148": 0.0, "H160": 0.0}, "homo_lumo_gap_eV": {"r²SCAN+rVV10": 10.91, "HSE06-D3(BJ)": 11.49}}]}, "structures": {"about": "Positions in Å of the reacting groups and the atoms that hold them, with the vacuum along +z. The slab is periodic in its plane, so two bonded atoms may be printed a cell apart. The minima and saddles are r²SCAN+rVV10's.", "the path's start": "Al144 4.21 2.20 19.41; C145 3.18 1.04 20.66; H146 2.63 0.19 20.24; H147 2.48 1.62 21.27; H148 3.88 0.59 21.38; H160 5.05 -0.41 22.38", "the saddle": "Al144 4.21 2.19 19.40; C145 3.12 1.04 20.59; H146 2.64 0.12 20.26; H147 2.46 1.55 21.31; H148 3.97 0.51 21.46; H160 4.46 0.05 22.13", "the path's end": "Al144 4.19 2.19 19.39; C145 3.04 1.05 20.50; H146 2.76 0.01 20.33; H147 2.58 1.42 21.42; H148 4.31 -0.84 22.32; H160 4.78 -1.40 22.48"}, "run_times": ["search for the lowest product with the learned potential PET-MAD and D3(BJ), 2 runs (160 to 164 atoms): 557 to 612 s each on 16 vCPUs (Intel Xeon).", "first guesses at the step's saddles with the learned potential PET-MAD and D3(BJ) (164 atoms): 749 s on 16 vCPUs (AMD EPYC).", "relaxations with a learned potential, and not DFT (159 atoms): 49 s on one shared H100.", "checks of the proposed structures with the learned potential PET-MAD and D3(BJ) (164 atoms): 36 s on 8 vCPUs (AMD EPYC).", "r²SCAN+rVV10 relaxation in our DFT code, with the learned potential PET-MAD choosing the steps, 13 runs (144 to 160 atoms): 33 to 252 s each on 16 vCPUs (AMD EPYC, AMD EPYC 9755, Intel Xeon, Intel Xeon 6975P-C).", "r²SCAN+rVV10 single point in our DFT code, with a search for lower electronic states, 16 runs (144 to 160 atoms): 36 to 345 s each on 16 vCPUs (AMD EPYC, Intel Xeon, Intel Xeon 6975P-C, Intel Xeon Platinum 8175M).", "r²SCAN+rVV10 relaxation of a molecule in our DFT code, with the learned potential PET-MAD choosing the steps, 3 runs (1 to 20 atoms): 18 to 46 s each on 8 vCPUs (AMD EPYC, AMD EPYC 9755).", "r²SCAN+rVV10 single point of a molecule in our DFT code, with a search for lower electronic states, 3 runs (1 to 20 atoms): 27 to 35 s each on 8 vCPUs (AMD EPYC, AMD EPYC 9755).", "relaxations with the learned potential PET-MAD and D3(BJ) (159 atoms): 281 s on 16 vCPUs (AMD EPYC).", "r²SCAN+rVV10 search for saddles and their ends in our DFT code, with the learned potential PET-MAD choosing the steps (160 atoms): 2,378 s on 16 vCPUs (Intel Xeon).", "rev-vdW-DF2 single point of a molecule in our DFT code, with a search for lower electronic states, 2 runs (1 to 2 atoms): 17 to 33 s each on 8 vCPUs (AMD EPYC, Intel Xeon).", "RPBE single point of a molecule in our DFT code, with a search for lower electronic states, 2 runs (1 to 2 atoms): 10 to 18 s each on 8 vCPUs (AMD EPYC, Intel Xeon).", "HSE06-D3(BJ) single point of a molecule in our DFT code, with a search for lower electronic states, 2 runs (1 to 2 atoms): 9 to 38 s each on 8 vCPUs (AMD EPYC, Intel Xeon).", "ωB97M-V single point of a molecule in our DFT code, with a search for lower electronic states, 2 runs (1 to 2 atoms): 31 to 101 s each on 8 vCPUs (AMD EPYC, Intel Xeon).", "rev-vdW-DF2 single point in our DFT code, with a search for lower electronic states (159 atoms): 55 s on 16 vCPUs (AMD EPYC).", "RPBE single point in our DFT code, with a search for lower electronic states (159 atoms): 26 s on 16 vCPUs (AMD EPYC).", "HSE06-D3(BJ) single point in our DFT code, with a search for lower electronic states (159 atoms): 17 s on one H200.", "ωB97M-V single point in our DFT code, with a search for lower electronic states (159 atoms): 25 s on one H200.", "rev-vdW-DF2 single points on 4 structures in our DFT code, with a search for lower electronic states (160 atoms): 636 s on 16 vCPUs (Intel Xeon).", "RPBE single points on 4 structures in our DFT code, with a search for lower electronic states (160 atoms): 155 s on 16 vCPUs (AMD EPYC).", "HSE06-D3(BJ) single points on 4 structures in our DFT code, with a search for lower electronic states (160 atoms): 500 s on 16 vCPUs (AMD EPYC).", "ωB97M-V single points on 4 structures in our DFT code, with a search for lower electronic states (160 atoms): 3,983 s on 16 vCPUs (Intel Xeon).", "r²SCAN+rVV10 force constants by finite differences in our DFT code, 5 runs (158 to 160 atoms): 231 to 905 s each on 16 vCPUs (AMD EPYC, Intel Xeon).", "r²SCAN+rVV10 force constants by finite differences in our DFT code, 2 runs (1 to 2 atoms): 34 to 89 s each on 8 vCPUs (AMD EPYC, Intel Xeon)."]}